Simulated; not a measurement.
{"formula": "Cu2VO4(OH)", "space_group": "P2_12_12_1", "property": "band gap", "method": {"name": "HSE06, without phonons or spin–orbit coupling", "program": "dft", "known_error": "In our tests on nine magnetic oxides of copper, HSE06's gap was always wider than the measured one, by 1.4 eV on average."}, "notes": ["Excitations within a partly filled d shell can absorb light far below this gap.", "Coordinates of k are in the reciprocal axes of the conventional cell.", "The remaining notes are on the crystal's structure and ground state.", "r²SCAN can choose the wrong magnetic order, or give one to a crystal that really has none."], "values": {"band_gap_eV": 3.33, "gap_type": "direct", "valence_top_at": "Γ", "conduction_bottom_at": "Γ", "least_direct_gap_eV": 3.33, "sizes_of_the_largest_moments_within_atomic_spheres_μB": {"Cu": 0.77}}, "structure": {"cell": {"a": 6.086, "b": 8.491, "c": 14.958}, "sites": [["Cu", "4a", 0.0363, 0.1171, 0.1398], ["Cu", "4a", 0.0461, 0.3787, 0.8658], ["Cu", "4a", 0.1723, 0.1669, 0.5721], ["Cu", "4a", 0.2237, 0.8987, 0.2857], ["V", "4a", 0.1971, 0.5632, 0.5802], ["V", "4a", 0.2205, 0.2795, 0.3457], ["O", "4a", 0.0158, 0.8943, 0.1787], ["O", "4a", 0.0504, 0.1486, 0.8808], ["O", "4a", 0.0395, 0.6043, 0.8325], ["O", "4a", 0.0771, 0.3399, 0.1216], ["O", "4a", 0.2003, 0.5734, 0.4689], ["O", "4a", 0.2156, 0.2108, 0.4497], ["O", "4a", 0.2094, 0.9383, 0.5625], ["O", "4a", 0.2086, 0.3719, 0.616], ["O", "4a", 0.2185, 0.6721, 0.2861], ["O", "4a", 0.2388, 0.1219, 0.2753], ["H", "4a", 0.234, 0.6363, 0.223], ["H", "4a", 0.277, 0.1021, 0.0018]], "relaxed_in": "r²SCAN", "starting_structure": "a measured one from the Crystallography Open Database"}, "ground_state": {"method": "r²SCAN", "program": "dft", "energy_above_hull_meV_per_atom": 0, "band_gap_eV": 0.94, "magnetic_order": "antiferromagnetic"}, "notes_on_the_results": {"notes": ["The conduction bands are as low at the zone-boundary point k = (0, 0, 0.5), to within 0.01 eV."]}, "run_times": {"this_property": ["HSE06 single point with band energies (72 atoms, 6 k-points, bands at 6 k-points, spin-polarised): 2.4 min on 32 vCPUs (Intel Xeon)."]}}